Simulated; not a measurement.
{"series": "the O vacancy + H₂ → 2 H on its cations, at the vacancy that O214 leaves in a stack of amorphous Al₂O₃ on amorphous InGa₃Zn₂O₈, and in stacks made from the same glass, by the channel's share of In among In and Ga", "what_changes": "the channel's share of In among In and Ga, and with it the glass's own bonds and built-in field, as it rearranged when its cations were replaced. So a change between members is partly an accident of this small cell, and needn't have the sign of the mean over a film", "about": "These values are gathered from the members' own records, and the series may have further members that aren't given here. A pair of members is compared in the methods that have both. The methods disagree on it if two put it in opposite orders, each by more than any stated margin, and it's otherwise too close to tell if one is within that margin. Signs are counted likewise. A percentage is null where the mean size is within the margin. Agreement between methods doesn't show that they're right.", "quantities": [{"quantity": "the barrier from the start, in eV", "methods_and_checks": ["Plane-wave PAW DFT, with waves that fade out about a cutoff of 510 eV and end at 561, the one k-point (¼, ¼, ¼) and 0.01 eV of Gaussian smearing. A learned potential proposed each route, and r²SCAN and HSE06 each relaxed its ends and its elastic band, unless a member's note says otherwise. The other hybrids are single points on HSE06's path, and the other functionals on r²SCAN's. Each member has its own lowest route, so the partner atoms can differ, as well as what the series changes. A route has a start and an end. Each is this route's own local minimum, with the reactants or the products side by side, and their lowest form can lie well under it. A site alone was relaxed once from the clean stack's structure, with no search for lower forms. Against 10 measured activation energies of H₂'s reaction with dangling bonds and of the H's loss, with zero-point terms, HSE06 was 0.35 eV off on average (16% of their size). That missed our marks, but beat predicting no change between like cases. The others' mean misses were: HISS 0.36 eV (17%), r²SCAN 0.39 eV (18%). At the Si and Ge of a channel, its barriers counted from H₂ in the gas were on average 0.33 eV too low (21%), and its energies to free an H atom 0.48 eV too high (18%). Some of the measured barriers count from H₂ dissolved in the oxide, which could move that first error by 0.1 eV (6%) either way. Those are all in Si, SiGe, SiC or SiO₂, and no other material's, passivant's or step's energy was checked."], "members": [{"member": "50%: a vacancy of O, with amorphous InGaZnO₄", "note": "In HSE06 and r²SCAN the start's H₂ is stretched, so it is bound to the site and not free. In HSE06 and r²SCAN the start lies under 0.03 eV below the top, and so is hardly a minimum.", "HSE06": 0.02, "HISS": 0.01, "r²SCAN": 0.01, "r²SCAN+rVV10": 0.01, "RPBE": 0.05}, {"member": "75%: a vacancy of O, with amorphous In₃GaZn₂O₈", "note": "In HSE06 and r²SCAN the program warned that an end may lie above its minimum, which would make the barrier from it too low. In HSE06 the path passes a well of at least 0.67 eV, so it is more than one step, and only one of its tops was climbed. In HSE06 the path dips at least 0.67 eV under its start on that side of the top, so the barrier from that dip is higher. In HSE06 and r²SCAN the path dips at least 0.19 eV under its end on that side of the top, so the barrier from that dip is higher. In r²SCAN the path passes a well of at least 0.89 eV, so it is more than one step, and only one of its tops was climbed. In r²SCAN the path dips at least 0.89 eV under its start on that side of the top, so the barrier from that dip is higher. The two paths differ in whether In26–O76, O89–Al143, In28–O94 and Al177–H272 change, so some of the functionals' spread may come from that.", "HSE06": 1.02, "HISS": 1.31, "r²SCAN": 0.85, "r²SCAN+rVV10": 0.83, "RPBE": 0.78}], "agreement": {"margin": 0.05, "all methods": {"on_each_member's_sign": {"agree": 1, "disagree": 0, "too_close_to_tell": 1}, "on_each_pair's_order": {"agree": 1, "disagree": 0}}, "HISS against HSE06": {"on_each_member's_sign": {"agree": 1, "disagree": 0, "too_close_to_tell": 1}, "on_each_pair's_order": {"agree": 1, "disagree": 0}, "mean_difference": 0.14, "mean_absolute_difference_as_percent_of_the_mean_size": 28.8, "mean_absolute_difference_in_changes_between_members_as_percent_of_their_mean_size": 30.0}, "r²SCAN against HSE06": {"on_each_member's_sign": {"agree": 1, "disagree": 0, "too_close_to_tell": 1}, "on_each_pair's_order": {"agree": 1, "disagree": 0}, "mean_difference": -0.09, "mean_absolute_difference_as_percent_of_the_mean_size": 17.3, "mean_absolute_difference_in_changes_between_members_as_percent_of_their_mean_size": 16.0}, "r²SCAN+rVV10 against HSE06": {"on_each_member's_sign": {"agree": 1, "disagree": 0, "too_close_to_tell": 1}, "on_each_pair's_order": {"agree": 1, "disagree": 0}, "mean_difference": -0.1, "mean_absolute_difference_as_percent_of_the_mean_size": 19.2, "mean_absolute_difference_in_changes_between_members_as_percent_of_their_mean_size": 18.0}, "RPBE against HSE06": {"on_each_member's_sign": {"agree": 1, "disagree": 0, "too_close_to_tell": 1}, "on_each_pair's_order": {"agree": 1, "disagree": 0}, "mean_difference": -0.105, "mean_absolute_difference_as_percent_of_the_mean_size": 26.0, "mean_absolute_difference_in_changes_between_members_as_percent_of_their_mean_size": 27.0}}}, {"quantity": "the reverse barrier, in eV", "methods_and_checks": ["Plane-wave PAW DFT, with waves that fade out about a cutoff of 510 eV and end at 561, the one k-point (¼, ¼, ¼) and 0.01 eV of Gaussian smearing. A learned potential proposed each route, and r²SCAN and HSE06 each relaxed its ends and its elastic band, unless a member's note says otherwise. The other hybrids are single points on HSE06's path, and the other functionals on r²SCAN's. Each member has its own lowest route, so the partner atoms can differ, as well as what the series changes. A route has a start and an end. Each is this route's own local minimum, with the reactants or the products side by side, and their lowest form can lie well under it. A site alone was relaxed once from the clean stack's structure, with no search for lower forms. Against 10 measured activation energies of H₂'s reaction with dangling bonds and of the H's loss, with zero-point terms, HSE06 was 0.35 eV off on average (16% of their size). That missed our marks, but beat predicting no change between like cases. The others' mean misses were: HISS 0.36 eV (17%), r²SCAN 0.39 eV (18%). At the Si and Ge of a channel, its barriers counted from H₂ in the gas were on average 0.33 eV too low (21%), and its energies to free an H atom 0.48 eV too high (18%). Some of the measured barriers count from H₂ dissolved in the oxide, which could move that first error by 0.1 eV (6%) either way. Those are all in Si, SiGe, SiC or SiO₂, and no other material's, passivant's or step's energy was checked."], "members": [{"member": "50%: a vacancy of O, with amorphous InGaZnO₄", "note": "In HSE06 and r²SCAN the start's H₂ is stretched, so it is bound to the site and not free. In HSE06 and r²SCAN the start lies under 0.03 eV below the top, and so is hardly a minimum.", "HSE06": 0.96, "HISS": 1.06, "r²SCAN": 0.99, "r²SCAN+rVV10": 0.99, "RPBE": 1.09}, {"member": "75%: a vacancy of O, with amorphous In₃GaZn₂O₈", "note": "In HSE06 and r²SCAN the program warned that an end may lie above its minimum, which would make the barrier from it too low. In HSE06 the path passes a well of at least 0.67 eV, so it is more than one step, and only one of its tops was climbed. In HSE06 the path dips at least 0.67 eV under its start on that side of the top, so the barrier from that dip is higher. In HSE06 and r²SCAN the path dips at least 0.19 eV under its end on that side of the top, so the barrier from that dip is higher. In r²SCAN the path passes a well of at least 0.89 eV, so it is more than one step, and only one of its tops was climbed. In r²SCAN the path dips at least 0.89 eV under its start on that side of the top, so the barrier from that dip is higher. The two paths differ in whether In26–O76, O89–Al143, In28–O94 and Al177–H272 change, so some of the functionals' spread may come from that.", "HSE06": 1.11, "HISS": 1.52, "r²SCAN": 0.89, "r²SCAN+rVV10": 0.85, "RPBE": 0.78}], "agreement": {"margin": 0.05, "all methods": {"on_each_member's_sign": {"agree": 2, "disagree": 0}, "on_each_pair's_order": {"agree": 0, "disagree": 1}}, "HISS against HSE06": {"on_each_member's_sign": {"agree": 2, "disagree": 0}, "on_each_pair's_order": {"agree": 1, "disagree": 0}, "mean_difference": 0.255, "mean_absolute_difference_as_percent_of_the_mean_size": 24.6, "mean_absolute_difference_in_changes_between_members_as_percent_of_their_mean_size": 206.7}, "r²SCAN against HSE06": {"on_each_member's_sign": {"agree": 2, "disagree": 0}, "on_each_pair's_order": {"agree": 0, "disagree": 1}, "mean_difference": -0.095, "mean_absolute_difference_as_percent_of_the_mean_size": 12.1, "mean_absolute_difference_in_changes_between_members_as_percent_of_their_mean_size": 166.7}, "r²SCAN+rVV10 against HSE06": {"on_each_member's_sign": {"agree": 2, "disagree": 0}, "on_each_pair's_order": {"agree": 0, "disagree": 1}, "mean_difference": -0.115, "mean_absolute_difference_as_percent_of_the_mean_size": 14.0, "mean_absolute_difference_in_changes_between_members_as_percent_of_their_mean_size": 193.3}, "RPBE against HSE06": {"on_each_member's_sign": {"agree": 2, "disagree": 0}, "on_each_pair's_order": {"agree": 0, "disagree": 1}, "mean_difference": -0.1, "mean_absolute_difference_as_percent_of_the_mean_size": 22.2, "mean_absolute_difference_in_changes_between_members_as_percent_of_their_mean_size": 306.7}}}, {"quantity": "the reaction energy, in eV", "methods_and_checks": ["Plane-wave PAW DFT, with waves that fade out about a cutoff of 510 eV and end at 561, the one k-point (¼, ¼, ¼) and 0.01 eV of Gaussian smearing. A learned potential proposed each route, and r²SCAN and HSE06 each relaxed its ends and its elastic band, unless a member's note says otherwise. The other hybrids are single points on HSE06's path, and the other functionals on r²SCAN's. Each member has its own lowest route, so the partner atoms can differ, as well as what the series changes. A route has a start and an end. Each is this route's own local minimum, with the reactants or the products side by side, and their lowest form can lie well under it. A site alone was relaxed once from the clean stack's structure, with no search for lower forms. Against 10 measured activation energies of H₂'s reaction with dangling bonds and of the H's loss, with zero-point terms, HSE06 was 0.35 eV off on average (16% of their size). That missed our marks, but beat predicting no change between like cases. The others' mean misses were: HISS 0.36 eV (17%), r²SCAN 0.39 eV (18%). At the Si and Ge of a channel, its barriers counted from H₂ in the gas were on average 0.33 eV too low (21%), and its energies to free an H atom 0.48 eV too high (18%). Some of the measured barriers count from H₂ dissolved in the oxide, which could move that first error by 0.1 eV (6%) either way. Those are all in Si, SiGe, SiC or SiO₂, and no other material's, passivant's or step's energy was checked."], "members": [{"member": "50%: a vacancy of O, with amorphous InGaZnO₄", "note": "In HSE06 and r²SCAN the start's H₂ is stretched, so it is bound to the site and not free. In HSE06 and r²SCAN the start lies under 0.03 eV below the top, and so is hardly a minimum.", "HSE06": -0.94, "HISS": -1.05, "r²SCAN": -0.99, "r²SCAN+rVV10": -0.98, "RPBE": -1.04}, {"member": "75%: a vacancy of O, with amorphous In₃GaZn₂O₈", "note": "In HSE06 and r²SCAN the program warned that an end may lie above its minimum, which would make the barrier from it too low. In HSE06 the path passes a well of at least 0.67 eV, so it is more than one step, and only one of its tops was climbed. In HSE06 the path dips at least 0.67 eV under its start on that side of the top, so the barrier from that dip is higher. In HSE06 and r²SCAN the path dips at least 0.19 eV under its end on that side of the top, so the barrier from that dip is higher. In r²SCAN the path passes a well of at least 0.89 eV, so it is more than one step, and only one of its tops was climbed. In r²SCAN the path dips at least 0.89 eV under its start on that side of the top, so the barrier from that dip is higher. The two paths differ in whether In26–O76, O89–Al143, In28–O94 and Al177–H272 change, so some of the functionals' spread may come from that.", "HSE06": -0.09, "HISS": -0.22, "r²SCAN": -0.04, "r²SCAN+rVV10": -0.02, "RPBE": 0.0}], "agreement": {"margin": 0.05, "all methods": {"on_each_member's_sign": {"agree": 1, "disagree": 0, "too_close_to_tell": 1}, "on_each_pair's_order": {"agree": 1, "disagree": 0}}, "HISS against HSE06": {"on_each_member's_sign": {"agree": 2, "disagree": 0}, "on_each_pair's_order": {"agree": 1, "disagree": 0}, "mean_difference": -0.12, "mean_absolute_difference_as_percent_of_the_mean_size": 23.3, "mean_absolute_difference_in_changes_between_members_as_percent_of_their_mean_size": 2.4}, "r²SCAN against HSE06": {"on_each_member's_sign": {"agree": 1, "disagree": 0, "too_close_to_tell": 1}, "on_each_pair's_order": {"agree": 1, "disagree": 0}, "mean_difference": 0.0, "mean_absolute_difference_as_percent_of_the_mean_size": 9.7, "mean_absolute_difference_in_changes_between_members_as_percent_of_their_mean_size": 11.8}, "r²SCAN+rVV10 against HSE06": {"on_each_member's_sign": {"agree": 1, "disagree": 0, "too_close_to_tell": 1}, "on_each_pair's_order": {"agree": 1, "disagree": 0}, "mean_difference": 0.015, "mean_absolute_difference_as_percent_of_the_mean_size": 10.7, "mean_absolute_difference_in_changes_between_members_as_percent_of_their_mean_size": 12.9}, "RPBE against HSE06": {"on_each_member's_sign": {"agree": 1, "disagree": 0, "too_close_to_tell": 1}, "on_each_pair's_order": {"agree": 1, "disagree": 0}, "mean_difference": -0.005, "mean_absolute_difference_as_percent_of_the_mean_size": 18.4, "mean_absolute_difference_in_changes_between_members_as_percent_of_their_mean_size": 22.4}}}]}